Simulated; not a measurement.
{"formula": "Ti2VSe4", "space_group": "C2/m", "property": "magnetic ground state among collinear orders", "method": {"name": "r²SCAN", "program": "dft", "known_error": "On insulators without a U in our tests, it told rightly whether a magnet has a net moment or is an antiferromagnet in 124 of 135, missed measured ordered moments by 0.4 μB on average, and gave an order to 9 of 22 that really have none. Its competing phases and elements may have used one too. Put on one zero, their energies agreed within 0.13 meV per atom in nine of ten, but about one magnetic run in fifty ended in another state."}, "notes": ["The moments are spins alone, and a site's is that within a sphere whose radius is about 0.4 of its atom's shortest bond."], "caution": "Some of these results are doubtful; see the notes after them.", "structure": {"cell": {"a": 13.615, "b": 3.606, "c": 6.385, "beta": 116.82}, "sites": [["Ti", "4i", 0.2539, 0, 0.2896], ["V", "2a", 0, 0, 0], ["Se", "4i", 0.115, 0, 0.4508], ["Se", "4i", 0.3665, 0, 0.028]], "relaxed_in": "r²SCAN", "starting_structure": "a calculated one from the Materials Project"}, "values": {"magnetic_order": "antiferromagnetic", "kind_of_order_is_decided_in_this_method": true, "net_moment_μB_per_formula_unit": 0.0, "site_moments_μB": {"Ti": [0.71, -0.71, 0.53, -0.53], "V": [2.23, -2.23]}, "list_of_orders": [{"order": "parallel spins on V with Ti opposed", "energy_meV_per_magnetic_atom": 0}, {"order": "spins opposed in all of the Ti–V pairs at 3.09 Å, none of the Ti–Ti pairs at 3.27 Å, all at 4.11 Å and all at 5.94 Å", "energy_meV_per_magnetic_atom": 1.1}, {"order": "the ground state's order (spins opposed in all of the Ti–V pairs at 3.09 Å, 1/4 of the Ti–Ti pairs at 3.27 Å, 3/4 at 4.11 Å and half at 5.94 Å)", "energy_meV_per_magnetic_atom": 4.5}]}, "ground_state": {"method": "r²SCAN", "program": "dft", "energy_above_hull_meV_per_atom": 0}, "notes_on_the_results": {"notes": ["By their coarse meshes of k-points, the list's energies can be several meV off.", "Learned potentials relaxed some other structures of this formula and put them higher, and DFT didn't calculate them, so one may still be lower.", "Spins are opposed in all of the Ti–V pairs at 3.10 Å and in 1/4 of the Ti–Ti pairs at 3.28 Å.", "This is the lowest state found from 12 collinear starts. The list's distances and energies, per Ti or V atom, are from rougher runs with fewer k-points, on the structure relaxed from parallel spins. With the two compared states relaxed and with the full k-points, this state lies 11.9 meV per Ti or V atom below the state whose large V spins are parallel. The list leaves out further states, from +6.0 up.", "In its magnetic order, a distortion shifts atoms by up to 0.10 Å, which is averaged out in the structure that is given. Before that averaging, half of Ti has 6 Se at 2.53 to 2.79 Å and half has 6 Se at 2.53 to 2.68 Å; V has 6 Se at 2.58 to 2.65 Å.", "Calculated moments can open a gap as narrow as this crystal's in one that is really a metal, as r²SCAN's do in TaSe₂, though a real gap may also be wider."]}}